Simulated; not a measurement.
{"formula": "Y2TiSi2", "space_group": "P4/mbm", "property": "a calculation that gave no result", "of": {"calculation": "magnetocrystalline anisotropy", "settings": {"functional": "r2SCAN", "self-consistent": false}}, "method": {"name": "magnetocrystalline anisotropy, for the crystal as relaxed in r²SCAN", "program": "dft"}, "notes": ["The remaining notes are on the crystal's structure and ground state.", "r²SCAN can give a metal moments that are too large, or that the real one lacks, and can choose the wrong order."], "structure": {"cell": {"a": 7.094, "c": 4.227}, "sites": [["Y", "4g", 0.1791, 0.6791, 0], ["Ti", "2b", 0, 0, 0.5], ["Si", "4h", 0.3791, 0.8791, 0.5]], "relaxed_in": "r²SCAN", "starting_structure": "a calculated one from the Alexandria database"}, "ground_state": {"method": "r²SCAN", "program": "dft", "energy_above_hull_meV_per_atom": 51, "magnetic_order": "antiferromagnetic"}, "notes_on_the_results": {"notes": ["The anisotropy is not settled, since the spins' response to spin–orbit coupling could not be solved."]}, "run_times": {"this_calculation": ["r²SCAN single point with force-theorem magnetic anisotropy, stopped by an error (20 atoms, 108 k-points, spin-polarised): 59 s on 16 vCPUs (Intel Xeon)."]}}